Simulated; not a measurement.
{"material": "amorphous B₅₈Si₃₂P₁₀ oxide", "family": "silicate glasses and oxynitrides", "design": {"base": "B", "second": "Si", "second_percent": 32, "third": "P", "third_percent": 10, "fourth": null, "fourth_percent": 0, "nitrogen": 0}, "nominal_atomic_percent": {"B": 21.01, "O": 63.77, "P": 3.62, "Si": 11.59}, "method": "One cell of this glass, which learned potentials quenched from the melt and DFT then relaxed. One cell's values scatter about the glass's. Springs kept the hot anions from pairing. So fast a quench leaves more disorder than a real glass has, and the composition may really crystallise or unmix. VASP then calculated the cells in r²SCAN+rVV10 at one k-point, without spin. A cell counts as relaxed if no force is over 0.15 eV/Å. A learned potential proposes how the ions follow a strain or a field, and directions in which it slides are pinned. That can leave one cell's modulus a fifth too high. The moduli are Voigt's averages, an upper bound. Neighbours are counted within 1.32 times the cation's usual distance to its three nearest anions, and their means are over the cations. The mean bond length averages each kind of bond's median. The formation energy is from the elements' crystals and molecules, whose runs had their own cutoff and k-meshes, with no correction. The electrons' responses are plain r²SCAN's. The spectrum is of independent electrons on a finer mesh, with the empty bands raised by HSE06's shift. Tauc's line is fitted where α is 30,000 to 200,000 per cm, and no gap is given where it ends well below the cells' lowest transitions. The index is at 633 nm, from ε∞ in a finite field, with that spectrum's dispersion.", "check_against_measurements": {"summary": "Against measurements on dense films and bulk glasses of oxides and oxynitrides, this method's mean error, and its root-mean-square error in a change, were: density 1% low and 5% (45 cases); Young's modulus 18% low and 21% (29 cases); index 1% high and 3% (34 cases); dielectric constant κ 3% low and 37% (76 cases); Tauc gap 13% low and 23% (31 cases, and 1 with no value). Over amorphous materials of all sorts, they were 1% high and 2% for 50 bond lengths, and 1% high and 13% for 53 coordination numbers. No formation energy or thermal conductivity was compared.", "properties": {"density": {"bar": "met", "least_change_taken_as_resolved": "12%"}, "Young's modulus": {"bar": "missed, with an error in a change of 21% (23% among films), against a bar of 11% and 64% for predicting no change", "least_change_taken_as_resolved": "26%"}, "refractive index": {"bar": "missed, with an error in a change of 4.1% among films, against a bar of 3.5% and 19% for predicting no change", "least_change_taken_as_resolved": "7%"}, "dielectric constant κ": {"bar": "missed, with an error in a change of 37% (45% among films), against a bar of 15% and 90% for predicting no change", "least_change_taken_as_resolved": "57%"}, "Tauc gap": {"bar": "missed, with an error in a change of 23%, against a bar of 9% and 39% for predicting no change", "least_change_taken_as_resolved": "26%"}, "mean bond length": {"bar": "missed, with an error in a change of 2.7% among films, against a bar of 2% and 22% for predicting no change", "least_change_taken_as_resolved": "4%"}, "mean coordination number": {"bar": "missed, with an error in a change of 13% (15% among films), against a bar of 10% and 69% for predicting no change", "least_change_taken_as_resolved": "17%"}}}, "atoms_in_the_cell": {"B": 21, "O": 63, "P": 3, "Si": 12}, "density_g_per_cm3": 2.074, "youngs_modulus_gpa": 36.018, "mean_coordination": 3.417, "mean_bond_length_angstrom": 1.48, "formation_energy_ev_per_atom": -2.658, "static_dielectric_constant": 3.76, "refractive_index": 1.476, "tauc_gap_ev": 8.083, "bulk_modulus_gpa": 24.086, "shear_modulus_gpa": 14.398, "electronic_dielectric_constant": 2.156, "hse06_gap_between_levels_at_gamma_ev": 7.236, "failures": [], "structure_from_the_learned_potential": {"cubic_cell_side_angstrom": 10.984, "positions_angstrom": {"B": [[1.242, 0.439, 0.563], [7.404, 5.072, 8.237], [10.773, 4.618, 10.528], [3.512, 1.415, 0.143], [8.489, 4.755, 1.96], [1.633, 5.98, 0.539], [10.259, 10.166, 6.004], [6.88, 3.226, 3.024], [5.871, 8.802, 2.275], [10.375, 8.863, 2.689], [5.589, 8.524, 6.991], [4.037, 10.277, 2.992], [4.876, 2.356, 7.332], [0.926, 0.66, 8.411], [8.386, 5.115, 10.504], [4.67, 8.582, 9.37], [8.962, 3.973, 6.554], [2.965, 3.965, 3.271], [0.659, 9.121, 0.589], [5.298, 10.845, 10.28], [3.003, 4.937, 5.621]], "O": [[10.564, 8.827, 1.348], [0.401, 5.305, 3.986], [10.9, 0.729, 0.359], [9.222, 9.855, 6.798], [7.846, 0.093, 8.553], [5.033, 7.444, 10.384], [3.571, 0.558, 2.802], [1.3, 8.045, 7.962], [2.165, 1.439, 0.427], [3.972, 5.427, 6.428], [1.095, 6.375, 1.72], [4.911, 8.065, 8.046], [3.283, 8.872, 9.538], [1.193, 10.466, 9.029], [10.658, 3.276, 10.681], [3.072, 1.285, 5.247], [4.23, 2.57, 0.224], [7.954, 4.076, 3.015], [6.764, 2.259, 3.976], [1.693, 1.1, 7.384], [10.858, 1.446, 8.808], [5.04, 5.086, 0.229], [1.764, 4.675, 6.118], [0.864, 8.376, 10.465], [4.373, 1.076, 7.527], [2.225, 2.816, 3.359], [8.655, 1.615, 10.33], [9.834, 1.603, 3.117], [1.048, 5.163, 10.631], [0.018, 6.677, 6.178], [5.54, 9.667, 9.717], [10.241, 0.4, 5.325], [7.238, 0.53, 5.965], [3.334, 4.739, 4.313], [1.083, 0.446, 3.609], [8.551, 4.798, 7.556], [4.059, 0.26, 10.682], [7.949, 4.623, 0.716], [10.215, 4.138, 6.053], [6.391, 0.727, 10.492], [5.629, 2.631, 6.233], [6.634, 7.856, 2.322], [3.886, 5.639, 9.074], [9.58, 5.552, 2.109], [4.329, 3.369, 8.058], [6.213, 5.246, 7.6], [9.705, 5.398, 10.245], [2.348, 7.739, 5.536], [6.799, 9.143, 7.078], [3.132, 9.983, 6.515], [2.929, 6.444, 0.27], [0.339, 9.347, 5.867], [3.429, 4.331, 2.044], [5.876, 3.342, 2.102], [3.495, 9.437, 3.909], [6.896, 2.436, 8.687], [10.034, 10.026, 3.336], [8.246, 2.945, 6.063], [10.487, 7.704, 3.388], [5.1, 9.869, 2.204], [1.549, 10.139, 0.918], [7.433, 5.325, 9.57], [5.038, 8.375, 5.721]], "P": [[7.403, 1.287, 9.455], [10.492, 0.486, 3.77], [4.232, 6.176, 10.475]], "Si": [[10.278, 1.775, 10.288], [0.323, 5.195, 5.598], [4.665, 3.783, 1.171], [7.727, 10.43, 7.055], [4.651, 4.935, 7.787], [6.999, 2.087, 5.568], [2.466, 1.291, 3.765], [0.973, 7.948, 6.401], [10.86, 6.227, 2.784], [3.068, 0.593, 6.702], [1.75, 8.942, 9.213], [3.529, 8.841, 5.42]]}}, "structure_relaxed_by_dft": {"cubic_cell_side_angstrom": 11.005, "positions_angstrom": {"B": [[1.245, 0.446, 0.566], [7.403, 5.087, 8.256], [10.803, 4.625, 10.551], [3.526, 1.422, 0.152], [8.513, 4.786, 1.968], [1.643, 5.992, 0.557], [10.267, 10.184, 6.013], [6.892, 3.25, 3.029], [5.916, 8.817, 2.26], [10.414, 8.886, 2.705], [5.584, 8.522, 7.008], [4.06, 10.288, 3.003], [4.892, 2.366, 7.35], [0.942, 0.652, 8.422], [8.41, 5.143, 10.524], [4.679, 8.591, 9.395], [8.963, 3.955, 6.562], [2.973, 3.977, 3.286], [0.665, 9.14, 0.591], [5.311, 10.865, 10.294], [2.991, 4.948, 5.64]], "O": [[10.602, 8.84, 1.363], [0.406, 5.319, 3.994], [10.925, 0.741, 0.351], [9.211, 9.883, 6.786], [7.83, 0.125, 8.525], [5.039, 7.452, 10.412], [3.584, 0.547, 2.804], [1.315, 8.057, 7.973], [2.176, 1.443, 0.432], [3.949, 5.442, 6.463], [1.105, 6.393, 1.736], [4.917, 8.062, 8.073], [3.291, 8.882, 9.565], [1.207, 10.481, 9.046], [10.668, 3.279, 10.68], [3.098, 1.266, 5.253], [4.244, 2.58, 0.235], [7.971, 4.101, 3.02], [6.778, 2.282, 3.982], [1.713, 1.084, 7.393], [10.893, 1.437, 8.818], [5.036, 5.102, 0.236], [1.747, 4.68, 6.128], [0.873, 8.395, 10.485], [4.391, 1.08, 7.541], [2.249, 2.816, 3.376], [8.677, 1.604, 10.303], [9.863, 1.605, 3.134], [1.057, 5.161, 10.681], [0.011, 6.685, 6.19], [5.551, 9.681, 9.737], [10.275, 0.402, 5.334], [7.214, 0.509, 5.935], [3.331, 4.752, 4.332], [1.092, 0.459, 3.626], [8.532, 4.775, 7.56], [4.076, 0.266, 10.709], [7.977, 4.653, 0.72], [10.206, 4.153, 6.044], [6.41, 0.73, 10.489], [5.651, 2.639, 6.252], [6.69, 7.878, 2.272], [3.879, 5.65, 9.109], [9.598, 5.593, 2.124], [4.339, 3.381, 8.073], [6.201, 5.278, 7.637], [9.735, 5.41, 10.269], [2.334, 7.755, 5.533], [6.782, 9.168, 7.085], [3.153, 9.992, 6.532], [2.935, 6.462, 0.275], [0.326, 9.36, 5.899], [3.432, 4.342, 2.053], [5.883, 3.366, 2.112], [3.511, 9.459, 3.927], [6.895, 2.462, 8.711], [10.085, 10.056, 3.348], [8.274, 2.893, 6.093], [10.523, 7.727, 3.409], [5.128, 9.872, 2.223], [1.55, 10.166, 0.922], [7.451, 5.35, 9.59], [5.027, 8.354, 5.74]], "P": [[7.409, 1.301, 9.453], [10.527, 0.493, 3.784], [4.234, 6.19, 10.504]], "Si": [[10.3, 1.777, 10.291], [0.309, 5.2, 5.605], [4.672, 3.798, 1.179], [7.713, 10.449, 7.043], [4.642, 4.954, 7.815], [7.007, 2.083, 5.57], [2.486, 1.29, 3.773], [0.966, 7.957, 6.415], [10.887, 6.249, 2.797], [3.091, 0.584, 6.713], [1.759, 8.957, 9.227], [3.528, 8.846, 5.429]]}}, "run_times": ["melt and quench on the learned potential PET-MAD-S 1.6 (with VASP's single points, to correct its pressure), 6 runs (97 to 102 atoms): 6,607 to 7,105 s each on 4 vCPUs (AMD EPYC).", "r²SCAN+rVV10 relaxation in VASP, 6 runs (97 to 102 atoms): 278 to 677 s each on 16 vCPUs (AMD EPYC, Intel Xeon).", "r²SCAN response to a field in VASP, 4 runs (97 to 99 atoms): 1,355 to 3,193 s each on 16 vCPUs (AMD EPYC).", "r²SCAN+rVV10 force constants in VASP, 4 runs (97 to 99 atoms): 450 to 1,608 s each on 16 vCPUs (AMD EPYC, Intel Xeon).", "r²SCAN+rVV10 elastic constants in VASP, 6 runs (97 to 102 atoms): 678 to 1,790 s each on 16 vCPUs (AMD EPYC, Intel Xeon).", "HSE06 levels in VASP, 4 runs (97 to 99 atoms): 92 to 203 s each on 16 vCPUs (AMD EPYC, Intel Xeon).", "r²SCAN optical spectrum in VASP, 4 runs (97 to 99 atoms): 551 to 809 s each on 16 vCPUs (AMD EPYC).", "r²SCAN response to a field in VASP (again, by damped steps, as the Born charges had missed their sum rule), 2 runs (97 to 99 atoms): 1,861 to 2,899 s each on 16 vCPUs (AMD EPYC)."]}